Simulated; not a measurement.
{"formula": "LaCeN2I", "space_group": "P2_1/m", "property": "band gap", "method": {"name": "HSE06, without phonons or spin–orbit coupling, but for the values that name the coupling", "program": "dft", "known_error": "In our three tests on gaps that end in an empty f level, HSE06 without spin–orbit coupling lay 0 to 1.1 eV above the measured optical gap."}, "notes": ["HSE06's band edges were sought on its k-mesh, at points where the ground state's bands lie at or near their edges, and where its own levels pointed to a narrower gap. So a place that symmetry doesn't fix is usually taken from those bands, and is only rough.", "The change that spin–orbit coupling makes to the gap is from HSE06 made self-consistent with it.", "Coordinates of k are in the reciprocal axes of the conventional cell."], "structure": {"cell": {"a": 7.383, "b": 4.227, "c": 8.187, "beta": 106.43}, "sites": [["La", "2e", 0.1599, 0.25, 0.4197], ["Ce", "2e", 0.1354, 0.25, 0.9059], ["N", "2e", 0.9872, 0.25, 0.1109], ["N", "2e", 0.995, 0.25, 0.6363], ["I", "2e", 0.5431, 0.25, 0.2499]], "relaxed_in": "r²SCAN+rVV10", "starting_structure": "a calculated one from the Alexandria database"}, "values": {"band_gap_eV": 2.62, "gap_type": "indirect", "valence_top_at": "near k = (0.03, 0.32, −0.49)", "conduction_bottom_at": "zone-boundary point k = (0.5, 0.5, 0)", "least_direct_gap_eV": 2.77, "least_direct_gap_at": "near k = (0.28, 0.32, 0.33)", "band_gap_with_spin_orbit_eV": 2.59, "least_direct_gap_with_spin_orbit_eV": 2.71}, "ground_state": {"method": "r²SCAN+rVV10", "program": "dft", "energy_above_hull_meV_per_atom": 0, "band_gap_eV": 1.51, "band_gap_with_spin_orbit_eV": 1.43, "magnetic_order": "none"}, "run_times": {"this_property": ["HSE06 single point with band energies, 2 runs (10 atoms): 36 s (16 k-points, bands at 2 k-points) and 1.7 min (48 k-points, bands at 7 k-points) on 16 vCPUs (AMD EPYC).", "HSE06+SOC single point with band energies (10 atoms, 16 k-points, bands at 2 k-points): 10 min on 16 vCPUs (Intel Xeon).", "Together these used 3.3 vCPU-hours."]}}